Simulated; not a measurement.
{"formula": "Sc6Fe5Al7", "space_group": "P6_3/mcm", "property": "relaxed structure and formation energy", "method": {"name": "r²SCAN", "program": "dft", "known_error": "On magnetic metals in our tests, it missed measured formation enthalpies by 0.08 eV per atom and volumes by 2% on average. Its competing phases and elements may have used any of our builds. Put on one zero, their energies agreed within 0.13 meV per atom in nine of ten, but about one magnetic run in fifty ended in another state."}, "notes": ["A learned potential took the relaxation's first steps, and DFT finished it. No distortion of lower symmetry was looked for, except any that an order of spins or orbitals brings, so the crystal may be unstable against one.", "The hull is built from a list of measured and predicted phases of these elements, in the same method. Most of those were relaxed by a learned potential and then loosely by DFT, which in a few left the potential's cell as it was.", "In our tests the cohesive energies of 22 transition metals missed by 0.4 eV per atom on average, and a compound carries its elements' errors in proportion.", "The states at the Fermi level are averaged over about 0.1 eV.", "A label such as Fe1 counts that element's sites, in the structure's order.", "The formation energy is relative to hcp Sc (ferromagnetic in r²SCAN, unlike the real metal; the moments lower that metal by about 40 meV per Sc atom), ferromagnetic bcc Fe and fcc Al.", "Our list of phases has no other structure of this formula, so none was compared.", "r²SCAN puts the magnetic metals Cr, Fe and Co too low in energy beside many of their compounds, so one that has been made can seem unstable, most of all where that element is among its competing phases. In our tests, the formation energies of CoSb, Co₂P, Zr₂Co, HfCo₂, FeGe, FeSi and Cr₃Si lay about 0.1 to 0.2 eV per atom above measured ones, but those of Pt's alloys with Cr or Fe (CrPt₃, FePt, FePt₃ and Fe₃Pt) lay about as far below.", "r²SCAN can give a metal moments that are too large, or that the real one lacks, and can choose the wrong order."], "caution": "Some of these results are doubtful; see the notes after them.", "structure": {"cell": {"a": 9.017, "c": 8.444}, "sites": [["Sc", "12k", 0.3315, 0, 0.0583], ["Fe", "4d", "1/3", "2/3", 0], ["Fe", "6g", 0.8454, 0, 0.25], ["Al", "2b", 0, 0, 0], ["Al", "12j", 0.1684, 0.6786, 0.25]], "relaxed_in": "r²SCAN", "before_relaxation": {"source": "a guess, made by putting other elements into another crystal's structure, and relaxing or resizing it with learned potentials", "space_group": "P6_3/mcm", "cell": {"a": 9.042, "c": 8.442}, "sites": [["Sc", "12k", 0.3305, 0, 0.0587], ["Fe", "4d", "1/3", "2/3", 0], ["Fe", "6g", 0.8446, 0, 0.25], ["Al", "2b", 0, 0, 0], ["Al", "12j", 0.1678, 0.679, 0.25]]}}, "values": {"formation_energy_eV_per_atom": -0.405, "energy_above_hull_meV_per_atom": 0, "cohesive_energy_eV_per_atom": 4.44, "band_gap_eV": 0.0, "states_at_fermi_level_per_eV_per_atom": 0.63, "unenhanced_sommerfeld_coefficient_mJ_per_K2_per_mol_of_atoms": 1.48, "density_g_per_cm3": 4.12, "volume_Å3_per_atom": 16.52, "magnetic_order": "antiferromagnetic", "kind_of_order_is_decided_in_this_method": true, "net_moment_μB_per_formula_unit": 0.0, "dimensions_of_bonding": 3, "is_polar": false, "nearest_neighbours_Å": {"Fe–Fe": 2.41, "Fe–Al": 2.53, "Sc–Al": 2.99}, "neighbours": {"Sc": "7 Al (4 at 2.99, 1 at 3.03 and 2 at 3.16 Å), 5 Fe (3 at 3.05 and 2 at 3.06 Å) and 4 Sc (2 at 3.15, 1 at 3.19 and 1 at 3.24 Å)", "Fe1": "6 Al at 2.62 Å and 6 Sc at 3.05 Å [icosahedron]", "Fe2": "2 Fe at 2.41 Å, 4 Al (2 at 2.53 and 2 at 2.62 Å) and 6 Sc (2 at 3.05 and 4 at 3.06 Å) [icosahedron]", "Al1": "6 Fe at 2.53 Å and 6 Sc at 3.03 Å [icosahedron]", "Al2": "3 Fe at 2.62 Å, 3 Al (1 at 2.63 and 2 at 2.67 Å) and 6 Sc (4 at 2.99 and 2 at 3.16 Å) [icosahedron]"}, "lowest_mixture_of_other_formulas": [{"formula": "ScFeAl", "space_group": "Amm2", "share_of_atoms": 0.667, "formation_energy_eV_per_atom": -0.369, "structure_is_from": "the Materials Project"}, {"formula": "Sc2FeAl3", "space_group": "P6_3/mmc", "share_of_atoms": 0.333, "formation_energy_eV_per_atom": -0.461, "structure_is_by_analogy": true}], "energy_above_that_mixture_meV_per_atom": -5}, "notes_on_the_results": {"notes": ["The relaxed crystal is itself among the listed phases, one built by analogy with a form of Sc₆Ir₅Al₇.", "In its magnetic order, a distortion shifts atoms by up to 0.02 Å, which is averaged out in the structure that is given."]}, "run_times": {"relaxation_and_ground_state": ["The learned potential PET-OMat, first guess at the structure, which DFT may not use (36 atoms): 9 s on 4 vCPUs (AMD EPYC).", "r²SCAN single point (36 atoms, 3×3×3 k-mesh, spin-polarised): 3.0 min on 4 vCPUs (Intel Xeon).", "r²SCAN single point, 2 runs (36 atoms, spin-polarised, light settings): 66 s (80 k-points) and 75 s (4×4×4 k-mesh) on 16 vCPUs (Intel Xeon).", "r²SCAN relaxation, 3 runs (36 atoms, spin-polarised): from 36 s to 1.9 min (both of those: 80 k-points, 5 steps) on 16 vCPUs, summing to 4.1 min.", "r²SCAN single point, 60 runs: from 10 s (36 atoms, 80 k-points, light settings) to 3.1 min (36 atoms, 4×4×4 k-mesh, spin-polarised, light settings) on 16 vCPUs, summing to 74 min.", "r²SCAN single point with band energies (36 atoms, 6×6×6 k-mesh, bands at 65 k-points, spin-polarised): 1.7 min on 16 vCPUs (AMD EPYC).", "Together these used 22 vCPU-hours."]}}